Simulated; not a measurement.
{"material": "amorphous B₀.₇Ga₀.₃O₁.₂₉N₀.₁₄ on GaAs", "family": "amorphous insulators on silicon, germanium and other cubic channels", "design": {"channel": "GaAs", "host": "B", "guest": "Ga", "share": 0.3, "nitrogen": 0.1}, "what": "one periodic stack of amorphous B₀.₇Ga₀.₃O₁.₂₉N₀.₁₄ and GaAs(001), with two interfaces", "formula": "Ga69As40B48N11O99", "method": "A stack is periodic, with two abrupt interfaces on GaAs(001), and has no native oxide, interlayer, hydrogen or fixed charge. Both of the channel's faces end in Ga. The insulator has just enough extra anions to take the electrons of the faces' cut bonds. The insulator was melted and quenched between the faces by the learned potential PET-MAD, with every mass set to 25 u, under restraints that keep the channel whole, its back bonds free of anions, the anions apart and the film unpolarised. Then r²SCAN relaxed it for up to about eight steps at one k-point, with the channel's inner planes held, and lined up the two sides by the potentials at their atoms. The insulator's edges are medians over 6 cells of the glass alone, which PET-MAD quenched and r²SCAN relaxed. They are from PBE0 with 1/ε∞ of exact exchange, in one snapshot of PET-MAD's zero-point and 300 K vibrations. The channel's edges are HSE06's at r²SCAN's lattice, with the valence edge raised as spin–orbit coupling raises r²SCAN's. The code is our DFT code, but for the channel's lattice and spin–orbit shift and the glass's ε∞, which are VASP's.", "check_against_measurements": {"summary": "This method failed its check, against internal photoemission from one group on 12 channels and photoemission from seven groups on silicon. Between channels, a change in the insulator's conduction edge over the channel's valence edge was 0.68 eV off (root mean square), where 0.5 was allowed and predicting no change gives 0.70. A change of insulator was 0.69 eV off for electrons, against 0.64, and 0.87 for holes, against 0.92. Without silica, both were about twice as far off as predicting no change. Against internal photoemission, the conduction edges of insulators other than silica lay 0.5 eV too low on silicon, on average, and 0.5 eV too high on germanium. Barriers for holes were 0.7 eV too high on average, and Al₂O₃'s and HfO₂'s on silicon 0.9 to 2.3 eV too high. Nine of the alloy channels weren't compared, SiGe among them. The channel's gap, which the barrier for electrons subtracts, is unchecked, as are the density, the permittivity and the bonds.", "properties": {}}, "caveats": ["The potential feels no long-range field, and it sets where the ions near the interface end up, and so the interface's dipole. Melting eight pairs again in r²SCAN moved their mean barriers by up to 0.7 eV, and the standard errors leave that out.", "A stack has a gap if r²SCAN gives it over 0.3 eV at its one k-point. The others are averaged in, and the mean is unsound if they are the majority.", "By our own rule, a cell is partly crystallised if its cations' strongest Bragg peak is over half a perfect crystal's. Glassy ones have 0.15 to 0.4 of it, and some lie between.", "The hybrid's gaps of these glasses can miss those of real films by about 2 eV either way. Silica's is 9.9 eV against a measured 8.9 (Afanas'ev and Stesmans, 2000)."], "this_stack": {"electron_barrier_ev": 2.705, "hole_barrier_ev": 3.219, "r2scan_gap_at_one_k_point_ev": 1.599}, "mean_of_all_stacks": {"electron_barrier_ev": 2.097, "hole_barrier_ev": 3.828, "percent_with_a_gap": 80.0}, "partly_crystallised": false, "strongest_bragg_peak_of_the_cations": 0.143, "mean_atom_of_the_channel_faces": {"bonds_to_insulator_anions": 1.938, "bonds_to_insulator_cations": 0.125, "bonds_along_the_face": 0.0, "share_with_under_four_bonds": 0.062}, "largest_force_left_ev_angstrom": 0.018, "quench_ps": 13.8, "structure_from_learned_potential": {"lattice_angstrom": [[11.336, 0.0, 0.0], [0.0, 11.336, 0.0], [0.0, 0.0, 35.493]], "sites_fractional": [["Ga", 0.9857, 0.9519, 0.4041], ["Ga", 0.2346, 0.2553, 0.403], ["Ga", 0.0132, 0.5087, 0.3921], ["Ga", 0.2206, 0.7215, 0.3901], ["Ga", 0.5357, 0.0179, 0.3971], ["Ga", 0.8038, 0.287, 0.4045], ["Ga", 0.4976, 0.5177, 0.4], ["Ga", 0.7685, 0.7713, 0.3986], ["As", 0.1325, 0.3746, 0.3563], ["As", 0.3799, 0.1329, 0.3646], ["As", 0.1225, 0.8763, 0.3566], ["As", 0.3784, 0.6272, 0.3558], ["As", 0.6417, 0.3868, 0.3656], ["As", 0.8863, 0.1218, 0.365], ["As", 0.6332, 0.8765, 0.3576], ["As", 0.8741, 0.6288, 0.3575], ["Ga", 0.0007, 0.2446, 0.3204], ["Ga", 0.257, 0.0062, 0.321], ["Ga", 0.9986, 0.7507, 0.3179], ["Ga", 0.2535, 0.4997, 0.3173], ["Ga", 0.5055, 0.2565, 0.323], ["Ga", 0.7583, 0.0092, 0.3203], ["Ga", 0.504, 0.7548, 0.318], ["Ga", 0.7526, 0.5015, 0.3194], ["As", 0.125, 0.125, 0.2795], ["As", 0.375, 0.375, 0.2795], ["As", 0.125, 0.625, 0.2795], ["As", 0.375, 0.875, 0.2795], ["As", 0.625, 0.125, 0.2795], ["As", 0.875, 0.375, 0.2795], ["As", 0.625, 0.625, 0.2795], ["As", 0.875, 0.875, 0.2795], ["Ga", 0.0, 0.0, 0.2396], ["Ga", 0.25, 0.25, 0.2396], ["Ga", 0.0, 0.5, 0.2396], ["Ga", 0.25, 0.75, 0.2396], ["Ga", 0.5, 0.0, 0.2396], ["Ga", 0.75, 0.25, 0.2396], ["Ga", 0.5, 0.5, 0.2396], ["Ga", 0.75, 0.75, 0.2396], ["As", 0.125, 0.375, 0.1996], ["As", 0.375, 0.125, 0.1996], ["As", 0.125, 0.875, 0.1996], ["As", 0.375, 0.625, 0.1996], ["As", 0.625, 0.375, 0.1996], ["As", 0.875, 0.125, 0.1996], ["As", 0.625, 0.875, 0.1996], ["As", 0.875, 0.625, 0.1996], ["Ga", 0.0, 0.25, 0.1597], ["Ga", 0.25, 0.0, 0.1597], ["Ga", 0.0, 0.75, 0.1597], ["Ga", 0.25, 0.5, 0.1597], ["Ga", 0.5, 0.25, 0.1597], ["Ga", 0.75, 0.0, 0.1597], ["Ga", 0.5, 0.75, 0.1597], ["Ga", 0.75, 0.5, 0.1597], ["As", 0.125, 0.125, 0.1198], ["As", 0.375, 0.375, 0.1198], ["As", 0.125, 0.625, 0.1198], ["As", 0.375, 0.875, 0.1198], ["As", 0.625, 0.125, 0.1198], ["As", 0.875, 0.375, 0.1198], ["As", 0.625, 0.625, 0.1198], ["As", 0.875, 0.875, 0.1198], ["Ga", 0.0023, 0.9969, 0.0824], ["Ga", 0.256, 0.244, 0.08], ["Ga", 0.0015, 0.4977, 0.0806], ["Ga", 0.2542, 0.7469, 0.0787], ["Ga", 0.4998, 0.0011, 0.0795], ["Ga", 0.7441, 0.2553, 0.0792], ["Ga", 0.4994, 0.5007, 0.0809], ["Ga", 0.7536, 0.7443, 0.0799], ["As", 0.1281, 0.3704, 0.0436], ["As", 0.381, 0.1241, 0.0375], ["As", 0.1296, 0.8806, 0.0414], ["As", 0.3837, 0.6197, 0.0372], ["As", 0.6151, 0.3816, 0.0386], ["As", 0.8783, 0.1243, 0.0434], ["As", 0.6225, 0.8693, 0.0407], ["As", 0.8788, 0.6186, 0.0391], ["Ga", 0.0252, 0.224, 0.006], ["Ga", 0.2385, 0.0156, 0.9988], ["Ga", 0.985, 0.7745, 0.0052], ["Ga", 0.2597, 0.4787, 0.0024], ["Ga", 0.4769, 0.2733, 0.996], ["Ga", 0.7833, 0.9677, 0.0109], ["Ga", 0.5191, 0.7377, 0.9968], ["Ga", 0.7348, 0.5123, 0.9992], ["O", 0.6267, 0.448, 0.7832], ["Ga", 0.374, 0.1201, 0.778], ["B", 0.0467, 0.4037, 0.8425], ["O", 0.251, 0.3225, 0.4529], ["B", 0.9114, 0.1029, 0.5594], ["O", 0.7131, 0.7106, 0.445], ["O", 0.5533, 0.8055, 0.7056], ["O", 0.7394, 0.3237, 0.8431], ["O", 0.4071, 0.4016, 0.4206], ["Ga", 0.9213, 0.0678, 0.6606], ["Ga", 0.6722, 0.8479, 0.7423], ["O", 0.2505, 0.9153, 0.9595], ["Ga", 0.3486, 0.5737, 0.5847], ["B", 0.3247, 0.6366, 0.9106], ["Ga", 0.9152, 0.7234, 0.4639], ["B", 0.1351, 0.4233, 0.5637], ["B", 0.6176, 0.3873, 0.5642], ["O", 0.2999, 0.1204, 0.7341], ["B", 0.872, 0.6881, 0.7255], ["O", 0.9151, 0.2109, 0.8023], ["B", 0.353, 0.3909, 0.4544], ["O", 0.0445, 0.7243, 0.9519], ["Ga", 0.1294, 0.6456, 0.6125], ["B", 0.623, 0.6562, 0.4616], ["O", 0.4812, 0.4458, 0.7122], ["B", 0.3306, 0.5317, 0.5026], ["B", 0.7009, 0.7131, 0.5839], ["Ga", 0.3209, 0.8683, 0.6111], ["N", 0.2586, 0.756, 0.4409], ["Ga", 0.4132, 0.776, 0.4542], ["B", 0.352, 0.0487, 0.708], ["B", 0.9536, 0.3023, 0.5736], ["N", 0.7062, 0.2759, 0.9101], ["N", 0.8963, 0.8323, 0.4236], ["O", 0.1216, 0.1503, 0.4184], ["Ga", 0.473, 0.4258, 0.7618], ["Ga", 0.324, 0.6152, 0.6615], ["O", 0.0794, 0.9782, 0.45], ["B", 0.3484, 0.5645, 0.8153], ["B", 0.7219, 0.1173, 0.4578], ["Ga", 0.7991, 0.9341, 0.5166], ["O", 0.354, 0.5043, 0.7827], ["B", 0.4338, 0.2764, 0.8191], ["O", 0.9381, 0.3913, 0.6746], ["O", 0.0787, 0.7089, 0.4729], ["B", 0.1901, 0.5478, 0.8626], ["B", 0.6599, 0.5656, 0.5297], ["B", 0.479, 0.8911, 0.7789], ["Ga", 0.5678, 0.956, 0.68], ["O", 0.8358, 0.3222, 0.5795], ["O", 0.3354, 0.3512, 0.9764], ["O", 0.4379, 0.823, 0.9634], ["O", 0.6726, 0.8751, 0.542], ["O", 0.0944, 0.346, 0.9308], ["O", 0.7988, 0.1137, 0.7553], ["O", 0.6688, 0.0689, 0.9232], ["Ga", 0.2369, 0.2433, 0.8641], ["B", 0.9351, 0.454, 0.4597], ["O", 0.0187, 0.7582, 0.5829], ["B", 0.4386, 0.7724, 0.7206], ["O", 0.7944, 0.7415, 0.7444], ["B", 0.7544, 0.2371, 0.5703], ["Ga", 0.5227, 0.9067, 0.5323], ["O", 0.908, 0.8117, 0.5092], ["B", 0.8004, 0.0675, 0.7179], ["O", 0.4788, 0.3489, 0.8443], ["O", 0.7041, 0.7865, 0.9251], ["B", 0.6431, 0.1872, 0.9324], ["O", 0.8214, 0.3718, 0.7709], ["B", 0.7752, 0.3693, 0.9282], ["B", 0.5215, 0.4586, 0.6286], ["O", 0.9348, 0.9897, 0.5485], ["O", 0.4731, 0.8875, 0.6343], ["O", 0.1923, 0.3662, 0.536], ["O", 0.9072, 0.7949, 0.9051], ["N", 0.8025, 0.7602, 0.6037], ["O", 0.9448, 0.4092, 0.8226], ["Ga", 0.6218, 0.4306, 0.8381], ["B", 0.573, 0.8376, 0.6203], ["B", 0.7889, 0.8688, 0.6248], ["B", 0.7138, 0.4045, 0.758], ["N", 0.2674, 0.7113, 0.9382], ["Ga", 0.8135, 0.3145, 0.6931], ["O", 0.0615, 0.0971, 0.6391], ["B", 0.9769, 0.3382, 0.9384], ["O", 0.704, 0.9767, 0.712], ["B", 0.1766, 0.6454, 0.4556], ["B", 0.7307, 0.243, 0.8714], ["O", 0.5942, 0.859, 0.7852], ["B", 0.5304, 0.0109, 0.4636], ["Ga", 0.1311, 0.3086, 0.4924], ["O", 0.1172, 0.3058, 0.8406], ["Ga", 0.0365, 0.8587, 0.5415], ["O", 0.1363, 0.5953, 0.4172], ["O", 0.2369, 0.5693, 0.4804], ["O", 0.0, 0.3975, 0.4854], ["O", 0.6404, 0.2674, 0.5663], ["O", 0.8913, 0.3885, 0.9157], ["B", 0.0079, 0.9897, 0.7387], ["O", 0.8886, 0.5629, 0.4625], ["N", 0.6921, 0.3963, 0.7182], ["B", 0.7316, 0.6973, 0.949], ["O", 0.7126, 0.6247, 0.5589], ["O", 0.3668, 0.6988, 0.7026], ["B", 0.8838, 0.3275, 0.8019], ["O", 0.8462, 0.6529, 0.9496], ["O", 0.3394, 0.1985, 0.8258], ["O", 0.9632, 0.625, 0.6262], ["O", 0.6249, 0.6246, 0.4982], ["O", 0.8768, 0.9382, 0.6332], ["O", 0.5672, 0.2047, 0.9609], ["O", 0.5643, 0.4464, 0.592], ["O", 0.4031, 0.812, 0.5056], ["B", 0.1579, 0.6623, 0.9537], ["O", 0.6542, 0.6537, 0.9758], ["O", 0.4348, 0.9876, 0.7963], ["O", 0.2381, 0.5867, 0.8297], ["O", 0.027, 0.394, 0.5784], ["O", 0.4679, 0.0644, 0.6984], ["O", 0.991, 0.0443, 0.7724], ["O", 0.67, 0.8964, 0.6363], ["B", 0.3137, 0.8571, 0.5303], ["N", 0.6121, 0.0727, 0.4408], ["O", 0.1097, 0.9095, 0.6644], ["O", 0.5136, 0.6462, 0.4416], ["O", 0.0797, 0.5023, 0.8624], ["O", 0.2909, 0.1984, 0.9076], ["O", 0.3802, 0.8988, 0.5614], ["O", 0.1527, 0.5657, 0.9749], ["O", 0.918, 0.9903, 0.7123], ["Ga", 0.0037, 0.5299, 0.6704], ["O", 0.7717, 0.9342, 0.8829], ["O", 0.7825, 0.051, 0.4835], ["O", 0.4406, 0.645, 0.9004], ["N", 0.808, 0.1546, 0.6856], ["B", 0.7926, 0.8386, 0.904], ["O", 0.2883, 0.9579, 0.692], ["O", 0.3709, 0.5821, 0.5346], ["O", 0.4092, 0.8249, 0.7542], ["O", 0.7267, 0.429, 0.9569], ["O", 0.2172, 0.9878, 0.6114], ["O", 0.5983, 0.4251, 0.6572], ["O", 0.4643, 0.9268, 0.4406], ["O", 0.6073, 0.5489, 0.8725], ["O", 0.1535, 0.1481, 0.9814], ["Ga", 0.1609, 0.8538, 0.4715], ["B", 0.7239, 0.0425, 0.8898], ["O", 0.3933, 0.4379, 0.4871], ["O", 0.1832, 0.5227, 0.5806], ["N", 0.2829, 0.7105, 0.6146], ["O", 0.9516, 0.6336, 0.7088], ["O", 0.1139, 0.1497, 0.487], ["O", 0.6472, 0.4465, 0.5318], ["B", 0.1082, 0.1004, 0.453], ["O", 0.1155, 0.9393, 0.7312], ["O", 0.9219, 0.4006, 0.4221], ["B", 0.1305, 0.9996, 0.6369], ["O", 0.1565, 0.5731, 0.6619], ["B", 0.5875, 0.4236, 0.6959], ["O", 0.2525, 0.5495, 0.8957], ["B", 0.3217, 0.8208, 0.9538], ["B", 0.9231, 0.7146, 0.6032], ["B", 0.8977, 0.1233, 0.7769], ["O", 0.878, 0.8752, 0.9842], ["B", 0.934, 0.7208, 0.9335], ["O", 0.7375, 0.1251, 0.8622], ["B", 0.1699, 0.9329, 0.6969], ["O", 0.511, 0.0288, 0.5003], ["O", 0.4671, 0.2657, 0.7813], ["Ga", 0.2199, 0.2618, 0.948], ["N", 0.1919, 0.8691, 0.523], ["O", 0.5863, 0.7467, 0.5963], ["B", 0.4985, 0.5976, 0.8694], ["O", 0.4499, 0.5983, 0.8337], ["N", 0.4099, 0.5131, 0.6304], ["O", 0.7674, 0.2249, 0.4491], ["O", 0.9916, 0.1913, 0.5628], ["O", 0.933, 0.2789, 0.969], ["O", 0.7923, 0.1229, 0.5654]]}, "structure_after_r2scan": {"lattice_angstrom": [[11.336, 0.0, 0.0], [0.0, 11.336, 0.0], [0.0, 0.0, 35.493]], "sites_fractional": [["Ga", 0.976, 0.9492, 0.403], ["Ga", 0.229, 0.2543, 0.4023], ["Ga", 0.0051, 0.5061, 0.3915], ["Ga", 0.2133, 0.719, 0.3896], ["Ga", 0.5272, 0.0158, 0.3973], ["Ga", 0.7968, 0.2818, 0.4037], ["Ga", 0.4894, 0.515, 0.3997], ["Ga", 0.7577, 0.7696, 0.398], ["As", 0.1274, 0.3736, 0.3559], ["As", 0.3752, 0.1324, 0.3647], ["As", 0.1178, 0.8751, 0.3564], ["As", 0.3731, 0.6268, 0.3557], ["As", 0.6363, 0.3858, 0.3657], ["As", 0.8816, 0.1195, 0.3644], ["As", 0.6256, 0.8767, 0.3572], ["As", 0.8677, 0.6281, 0.3574], ["Ga", 0.9979, 0.2426, 0.3202], ["Ga", 0.2546, 0.0044, 0.3211], ["Ga", 0.996, 0.7483, 0.3179], ["Ga", 0.2505, 0.4976, 0.3173], ["Ga", 0.5036, 0.2553, 0.3232], ["Ga", 0.7552, 0.0068, 0.3201], ["Ga", 0.5009, 0.7523, 0.3179], ["Ga", 0.7491, 0.4989, 0.3192], ["As", 0.125, 0.125, 0.2795], ["As", 0.375, 0.375, 0.2795], ["As", 0.125, 0.625, 0.2795], ["As", 0.375, 0.875, 0.2795], ["As", 0.625, 0.125, 0.2795], ["As", 0.875, 0.375, 0.2795], ["As", 0.625, 0.625, 0.2795], ["As", 0.875, 0.875, 0.2795], ["Ga", 0.0, 0.0, 0.2396], ["Ga", 0.25, 0.25, 0.2396], ["Ga", 0.0, 0.5, 0.2396], ["Ga", 0.25, 0.75, 0.2396], ["Ga", 0.5, 0.0, 0.2396], ["Ga", 0.75, 0.25, 0.2396], ["Ga", 0.5, 0.5, 0.2396], ["Ga", 0.75, 0.75, 0.2396], ["As", 0.125, 0.375, 0.1996], ["As", 0.375, 0.125, 0.1996], ["As", 0.125, 0.875, 0.1996], ["As", 0.375, 0.625, 0.1996], ["As", 0.625, 0.375, 0.1996], ["As", 0.875, 0.125, 0.1996], ["As", 0.625, 0.875, 0.1996], ["As", 0.875, 0.625, 0.1996], ["Ga", 0.0, 0.25, 0.1597], ["Ga", 0.25, 0.0, 0.1597], ["Ga", 0.0, 0.75, 0.1597], ["Ga", 0.25, 0.5, 0.1597], ["Ga", 0.5, 0.25, 0.1597], ["Ga", 0.75, 0.0, 0.1597], ["Ga", 0.5, 0.75, 0.1597], ["Ga", 0.75, 0.5, 0.1597], ["As", 0.125, 0.125, 0.1198], ["As", 0.375, 0.375, 0.1198], ["As", 0.125, 0.625, 0.1198], ["As", 0.375, 0.875, 0.1198], ["As", 0.625, 0.125, 0.1198], ["As", 0.875, 0.375, 0.1198], ["As", 0.625, 0.625, 0.1198], ["As", 0.875, 0.875, 0.1198], ["Ga", 0.0011, 0.998, 0.0818], ["Ga", 0.2544, 0.2462, 0.0803], ["Ga", 0.9988, 0.5008, 0.0805], ["Ga", 0.2532, 0.7483, 0.0784], ["Ga", 0.4973, 0.0035, 0.0792], ["Ga", 0.7427, 0.256, 0.0789], ["Ga", 0.4994, 0.5011, 0.0802], ["Ga", 0.7517, 0.7456, 0.0795], ["As", 0.1283, 0.3753, 0.0443], ["As", 0.3759, 0.1271, 0.0373], ["As", 0.1279, 0.8818, 0.0404], ["As", 0.3823, 0.6222, 0.037], ["As", 0.6143, 0.3812, 0.0374], ["As", 0.8769, 0.1266, 0.0428], ["As", 0.6192, 0.8714, 0.0405], ["As", 0.8748, 0.6187, 0.038], ["Ga", 0.0202, 0.2355, 0.0065], ["Ga", 0.2306, 0.0227, 0.9981], ["Ga", 0.9807, 0.7757, 0.0052], ["Ga", 0.2559, 0.4847, 0.0019], ["Ga", 0.4696, 0.2769, 0.9956], ["Ga", 0.7794, 0.9701, 0.0108], ["Ga", 0.5146, 0.7421, 0.9963], ["Ga", 0.7317, 0.5131, 0.9967], ["O", 0.593, 0.4474, 0.7786], ["Ga", 0.3378, 0.1236, 0.7761], ["B", 0.0114, 0.4077, 0.8418], ["O", 0.2404, 0.3236, 0.452], ["B", 0.8925, 0.0982, 0.5593], ["O", 0.7058, 0.7046, 0.4448], ["O", 0.5218, 0.8052, 0.7053], ["O", 0.7008, 0.326, 0.841], ["O", 0.3989, 0.3993, 0.4203], ["Ga", 0.8872, 0.0575, 0.6575], ["Ga", 0.64, 0.8471, 0.7421], ["O", 0.2483, 0.9265, 0.9582], ["Ga", 0.3225, 0.5759, 0.5837], ["B", 0.2999, 0.6577, 0.9049], ["Ga", 0.8978, 0.7186, 0.4627], ["B", 0.1152, 0.4233, 0.5609], ["B", 0.5883, 0.3723, 0.5646], ["O", 0.2725, 0.1258, 0.7308], ["B", 0.8381, 0.6846, 0.7251], ["O", 0.8826, 0.2187, 0.7999], ["B", 0.3417, 0.3924, 0.4538], ["O", 0.0372, 0.7295, 0.9516], ["Ga", 0.0997, 0.6423, 0.6111], ["B", 0.6139, 0.6489, 0.4606], ["O", 0.4506, 0.4366, 0.7073], ["B", 0.3128, 0.5325, 0.5023], ["B", 0.6679, 0.7041, 0.5828], ["Ga", 0.2919, 0.8686, 0.6102], ["N", 0.2461, 0.7528, 0.4407], ["Ga", 0.4003, 0.7744, 0.4541], ["B", 0.3262, 0.0519, 0.7057], ["B", 0.9322, 0.3004, 0.5692], ["N", 0.6879, 0.2774, 0.9086], ["N", 0.8839, 0.8325, 0.4229], ["O", 0.1168, 0.1474, 0.4168], ["Ga", 0.4409, 0.4219, 0.757], ["Ga", 0.2939, 0.6162, 0.6603], ["O", 0.0705, 0.976, 0.4481], ["B", 0.3111, 0.5617, 0.8083], ["B", 0.7112, 0.1147, 0.4585], ["Ga", 0.7803, 0.9282, 0.5165], ["O", 0.3187, 0.4997, 0.776], ["B", 0.3956, 0.2831, 0.8161], ["O", 0.912, 0.3864, 0.6736], ["O", 0.062, 0.7065, 0.4699], ["B", 0.1559, 0.5535, 0.8592], ["B", 0.6364, 0.5481, 0.5288], ["B", 0.443, 0.8956, 0.7776], ["Ga", 0.5415, 0.9539, 0.6788], ["O", 0.816, 0.3186, 0.5782], ["O", 0.328, 0.3551, 0.9756], ["O", 0.4323, 0.8276, 0.9634], ["O", 0.6511, 0.8653, 0.5393], ["O", 0.0809, 0.35, 0.9302], ["O", 0.7698, 0.1201, 0.7523], ["O", 0.6594, 0.0701, 0.9226], ["Ga", 0.2031, 0.2509, 0.8635], ["B", 0.9253, 0.4468, 0.4583], ["O", 0.9881, 0.7508, 0.582], ["B", 0.4063, 0.7739, 0.7196], ["O", 0.7601, 0.7378, 0.7439], ["B", 0.7358, 0.2296, 0.5729], ["Ga", 0.5012, 0.9041, 0.5322], ["O", 0.89, 0.8072, 0.5081], ["B", 0.771, 0.0671, 0.7157], ["O", 0.44, 0.3597, 0.8402], ["O", 0.698, 0.7937, 0.9252], ["B", 0.6314, 0.1875, 0.932], ["O", 0.7907, 0.3794, 0.7681], ["B", 0.7586, 0.3705, 0.9261], ["B", 0.4875, 0.4517, 0.626], ["O", 0.915, 0.9843, 0.5488], ["O", 0.4441, 0.8853, 0.6334], ["O", 0.179, 0.3672, 0.5345], ["O", 0.9004, 0.8039, 0.9051], ["N", 0.7702, 0.7492, 0.6023], ["O", 0.9118, 0.4168, 0.8204], ["Ga", 0.5868, 0.4337, 0.8335], ["B", 0.5423, 0.8325, 0.6194], ["B", 0.7586, 0.8549, 0.6247], ["B", 0.6824, 0.4049, 0.754], ["N", 0.2588, 0.7228, 0.937], ["Ga", 0.7842, 0.3089, 0.6897], ["O", 0.0174, 0.0922, 0.6302], ["B", 0.9639, 0.3484, 0.9395], ["O", 0.676, 0.974, 0.7114], ["B", 0.1624, 0.6426, 0.4545], ["B", 0.7014, 0.245, 0.8693], ["O", 0.5589, 0.8666, 0.7841], ["B", 0.52, 0.007, 0.4638], ["Ga", 0.1211, 0.303, 0.4916], ["O", 0.078, 0.3069, 0.8411], ["Ga", 0.0159, 0.8531, 0.5414], ["O", 0.129, 0.5909, 0.4156], ["O", 0.2175, 0.5669, 0.4804], ["O", 0.9865, 0.3862, 0.4839], ["O", 0.6202, 0.2559, 0.5704], ["O", 0.8764, 0.3825, 0.9146], ["B", 0.9803, 0.9969, 0.7369], ["O", 0.8798, 0.5559, 0.4609], ["N", 0.6628, 0.3924, 0.7143], ["B", 0.7261, 0.7035, 0.9487], ["O", 0.6755, 0.6134, 0.5586], ["O", 0.3347, 0.7004, 0.7015], ["B", 0.8538, 0.3356, 0.7986], ["O", 0.8401, 0.6577, 0.9486], ["O", 0.2997, 0.2077, 0.8229], ["O", 0.9319, 0.6156, 0.6246], ["O", 0.6171, 0.5997, 0.4949], ["O", 0.8492, 0.9172, 0.6353], ["O", 0.5591, 0.2027, 0.9615], ["O", 0.5167, 0.4291, 0.5886], ["O", 0.3838, 0.8114, 0.5052], ["B", 0.1525, 0.6706, 0.9532], ["O", 0.6499, 0.6588, 0.9755], ["O", 0.3951, 0.9908, 0.7949], ["O", 0.2007, 0.5696, 0.824], ["O", 0.0046, 0.3933, 0.5734], ["O", 0.443, 0.0631, 0.6972], ["O", 0.9627, 0.0539, 0.7703], ["O", 0.6409, 0.8871, 0.6356], ["B", 0.2929, 0.8538, 0.53], ["N", 0.6036, 0.0678, 0.4413], ["O", 0.0769, 0.9222, 0.663], ["O", 0.5044, 0.6478, 0.4406], ["O", 0.0467, 0.505, 0.862], ["O", 0.2723, 0.21, 0.905], ["O", 0.3577, 0.897, 0.5611], ["O", 0.1506, 0.5751, 0.975], ["O", 0.8899, 0.9926, 0.711], ["Ga", 0.9744, 0.5271, 0.6698], ["O", 0.7627, 0.9394, 0.8814], ["O", 0.7679, 0.054, 0.4865], ["O", 0.4101, 0.6667, 0.8901], ["N", 0.7759, 0.1489, 0.682], ["B", 0.7852, 0.846, 0.9036], ["O", 0.2602, 0.9637, 0.6887], ["O", 0.3522, 0.585, 0.5341], ["O", 0.375, 0.8282, 0.7527], ["O", 0.7098, 0.4373, 0.9532], ["O", 0.1847, 0.9854, 0.608], ["O", 0.5691, 0.4158, 0.653], ["O", 0.4559, 0.9228, 0.4401], ["O", 0.5708, 0.5633, 0.8626], ["O", 0.1442, 0.1554, 0.981], ["Ga", 0.1445, 0.8495, 0.471], ["B", 0.7082, 0.0448, 0.8881], ["O", 0.3798, 0.4427, 0.4863], ["O", 0.1589, 0.5231, 0.5787], ["N", 0.2519, 0.7112, 0.6136], ["O", 0.9166, 0.6312, 0.7076], ["O", 0.1125, 0.1442, 0.4855], ["O", 0.625, 0.429, 0.5325], ["B", 0.1033, 0.0968, 0.4513], ["O", 0.0899, 0.9505, 0.7294], ["O", 0.9143, 0.3952, 0.4201], ["B", 0.0954, 0.0016, 0.6323], ["O", 0.1265, 0.572, 0.6606], ["B", 0.5581, 0.4159, 0.6918], ["O", 0.215, 0.5796, 0.8916], ["B", 0.3163, 0.8291, 0.9532], ["B", 0.8916, 0.7052, 0.602], ["B", 0.8674, 0.1306, 0.7743], ["O", 0.8737, 0.8769, 0.9846], ["B", 0.9274, 0.728, 0.9332], ["O", 0.7088, 0.1268, 0.8599], ["B", 0.1416, 0.9431, 0.6947], ["O", 0.4952, 0.0268, 0.5001], ["O", 0.4325, 0.2661, 0.7788], ["Ga", 0.2094, 0.2693, 0.9475], ["N", 0.1711, 0.8615, 0.5227], ["O", 0.5541, 0.7431, 0.5946], ["B", 0.463, 0.6139, 0.8593], ["O", 0.4095, 0.6115, 0.8243], ["N", 0.3828, 0.517, 0.6295], ["O", 0.7598, 0.2199, 0.4481], ["O", 0.9687, 0.191, 0.5565], ["O", 0.9239, 0.3091, 0.9738], ["O", 0.776, 0.1154, 0.5703]]}, "definitions": "The barrier for holes is the channel's valence edge less the insulator's, and that for electrons is the insulator's conduction edge less the channel's. By our own rule, the glass's valence edge passes over one filled level for every 20 anions, which in oxides usually puts it 0.2 to 0.7 eV under the highest, and with nitrogen can put it further. Its conduction edge passes over up to as many empty levels that are spread over fewer than ten atoms.", "run_times": ["r²SCAN and HSE06 on the channel's crystal in our DFT code (8 atoms): 46 s on 16 vCPUs (Intel Xeon).", "melt, quench and vibrations of the glass with PET-MAD, 6 runs (131 atoms): 2,959 to 3,102 s each on 4 vCPUs (AMD EPYC).", "r²SCAN relaxation of the glass in our DFT code, 6 runs (131 atoms): 230 to 887 s each on 16 vCPUs (AMD EPYC, Intel Xeon).", "levels of the glass in our DFT code, once with HSE06 and twice with dielectric-dependent PBE0, 6 runs (131 atoms): 366 to 806 s each on 16 vCPUs (AMD EPYC, Intel Xeon).", "melt and quench of the insulator on the channel with PET-MAD, 10 runs (267 atoms): 1,077 to 2,590 s each on 16 vCPUs (AMD EPYC).", "r²SCAN relaxation of the stack in our DFT code, 10 runs (267 atoms): 258 to 478 s each on 16 vCPUs (AMD EPYC, Intel Xeon)."]}